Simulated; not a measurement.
{"formula": "HfNiRhSn", "space_group": "F-43m", "property": "orbital make-up of the electronic states", "method": {"name": "r²SCAN, with Löwdin's projections of the states", "program": "our DFT code", "known_error": "In our tests on 61 crystals, our DFT code and VASP agreed within 0.05 eV on a centre and 1 point on a share nine times in ten, but another choice of orbitals often changes a share by 10 to 60% of itself, and typically moves a centre by 0.1 eV, or by 0.3 for an early metal's d and 0.7 for a metal's p."}, "notes": ["Our DFT code projects the states on free atoms' orbitals, made orthogonal by Löwdin's method, and our own script averages over energy, so counts and shares are approximate.", "A shell's centre is the mean energy of the middle 80% of its filled states, over all its element's atoms, and its marks are the means around their 10% and 90% points. Its count includes its share of the bonds, so a formally empty shell has one too.", "Energies are from the Fermi level, and states are counted down to −12 eV, or −17 for Hf 5d, Sn 5s and Sn 5p. A shell may have gaps between its marks, so its centre is a mean and needn't be a level. Weight in a distant band can pull a mark far out, and the centre too.", "Densities of states are of both spins, and are converged to about 5%, except beside narrow peaks and in dips. Those at the Fermi level are averaged over about 0.1 eV, so beside a steep edge they take in its tail.", "The rest of the states lies in shells that aren't named, such as most elements' outer s, or in no orbital, as between the atoms. Most metals' empty p shells aren't projected on, so their neighbours' counts and shares take in part of that weight.", "These states are calculated without spin–orbit coupling, which would split Hf 5d and Sn 5p."], "structure": {"cell": {"a": 6.36}, "sites": [["Hf", "4a", 0, 0, 0], ["Ni", "4c", 0.25, 0.25, 0.25], ["Rh", "4d", 0.75, 0.75, 0.75], ["Sn", "4b", 0.5, 0.5, 0.5]], "relaxed_in": "r²SCAN", "starting_structure": "a calculated one from the Open Quantum Materials Database"}, "values": {"filled_shells": {"Hf 5d": {"electrons_per_atom": 3.0, "centre_eV": -3.23, "lower_mark_eV": -6.6, "upper_mark_eV": -0.9}, "Ni 3d": {"electrons_per_atom": 8.9, "centre_eV": -2.01, "lower_mark_eV": -3.4, "upper_mark_eV": -0.7}, "Rh 4d": {"electrons_per_atom": 8.4, "centre_eV": -3.1, "lower_mark_eV": -4.9, "upper_mark_eV": -1.2}, "Sn 5s": {"electrons_per_atom": 1.3, "centre_eV": -8.95, "lower_mark_eV": -10.1, "upper_mark_eV": -4.6}, "Sn 5p": {"electrons_per_atom": 3.0, "centre_eV": -4.15, "lower_mark_eV": -6.2, "upper_mark_eV": -1.1}}, "states_at_the_fermi_level_per_eV_per_atom": 0.61, "mean_states_per_eV_per_atom_in_ranges_from_the_fermi_level": {"−1.5 to 0 eV": 0.55, "−0.3 to 0 eV": 0.62, "0 to 0.3 eV": 0.64, "0 to 1.5 eV": 0.38}, "shares_at_the_fermi_level_percent": {"Ni 3d": 34, "Hf 5d": 25, "Rh 4d": 20, "Sn 5p": 14, "Sn 5s": 1, "the rest": 6}, "states_at_the_fermi_level_per_eV_per_atom_of_its_element": {"Hf 5d": 0.6, "Ni 3d": 0.83, "Rh 4d": 0.49, "Sn 5s": 0.028, "Sn 5p": 0.34}}, "ground_state": {"method": "r²SCAN", "program": "our DFT code", "energy_above_hull_meV_per_atom": 90, "magnetic_order": "none"}, "notes_on_the_results": {"notes": ["Within 1.5 eV of the Fermi level the density of states, per eV and atom and averaged over about 0.1 eV, is highest (1.28) at −0.60 eV. It stays above half of that from −0.78 to −0.23 eV. Within 1.5 eV of the Fermi level it is lowest (0.081) at −1.10 eV."]}, "run_times": {"this_property": ["Our DFT code, r²SCAN single point with density of states (4 atoms, 10×10×10 k-mesh, 18×18×18 k-mesh for the density of states): 23 s on 4 vCPUs (AMD EPYC)."]}}